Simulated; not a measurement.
{"formula": "MgSb2", "space_group": "Immm", "property": "orbital make-up of the electronic states", "method": {"name": "r²SCAN+rVV10, with Löwdin's projections of the states", "program": "our DFT code", "known_error": "In our tests on 61 crystals, our DFT code and VASP agreed within 0.05 eV on a centre and 1 point on a share nine times in ten, but another choice of orbitals often changes a share by 10 to 60% of itself, and typically moves a centre by 0.1 eV, or by 0.3 for an early metal's d and 0.7 for a metal's p."}, "notes": ["Our DFT code projects the states on free atoms' orbitals, made orthogonal by Löwdin's method, and our own script averages over energy, so counts and shares are approximate.", "A shell's centre is the mean energy of the middle 80% of its filled states, over all its element's atoms, and its marks are the means around their 10% and 90% points. Its count includes its share of the bonds, so a formally empty shell has one too.", "Energies are from the Fermi level, and states are counted down to −17 eV. A shell may have gaps between its marks, so its centre is a mean and needn't be a level. Weight in a distant band can pull a mark far out, and the centre too.", "Densities of states are of both spins, and are converged to about 5%, except beside narrow peaks and in dips. Those at the Fermi level are averaged over about 0.1 eV, so beside a steep edge they take in its tail.", "The rest of the states lies in shells that aren't named, such as most elements' outer s, or in no orbital, as between the atoms. Most metals' empty p shells aren't projected on, so their neighbours' counts and shares take in part of that weight.", "These states are calculated without spin–orbit coupling, which would split Sb 5p."], "caution": "The crystal's structure or ground state is in some doubt; see the notes after the results.", "values": {"filled_shells": {"Sb 5s": {"electrons_per_atom": 1.8, "centre_eV": -9.16, "lower_mark_eV": -11.6, "upper_mark_eV": -4.1}, "Sb 5p": {"electrons_per_atom": 3.7, "centre_eV": -2.9, "lower_mark_eV": -6.8, "upper_mark_eV": -0.8}}, "states_at_the_fermi_level_per_eV_per_atom": 0.37, "mean_states_per_eV_per_atom_in_ranges_from_the_fermi_level": {"−1.5 to 0 eV": 0.48, "−0.3 to 0 eV": 0.36, "0 to 0.3 eV": 0.29, "0 to 1.5 eV": 0.37}, "shares_at_the_fermi_level_percent": {"Sb 5p": 79, "Sb 5s": 9, "the rest": 11}, "states_at_the_fermi_level_per_eV_per_atom_of_its_element": {"Sb 5s": 0.052, "Sb 5p": 0.44}}, "structure": {"cell": {"a": 5.345, "b": 5.959, "c": 9.741}, "sites": [["Mg", "4i", 0, 0, 0.3291], ["Sb", "2a", 0, 0, 0], ["Sb", "2d", 0.5, 0, 0.5], ["Sb", "4j", 0.5, 0, 0.1701]], "relaxed_in": "r²SCAN+rVV10", "starting_structure": "a calculated one from the Alexandria database"}, "ground_state": {"method": "r²SCAN+rVV10", "program": "our DFT code", "energy_above_hull_meV_per_atom": 140, "magnetic_order": "none"}, "notes_on_the_results": {"notes": ["Within 1.5 eV of the Fermi level the density of states, per eV and atom and averaged over about 0.1 eV, is highest (0.68) at the lower end of that range. Within 1.5 eV of the Fermi level it is lowest (0.23) at +0.35 eV.", "The remaining notes are on the crystal's structure and ground state.", "The crystal's relaxation began in space group C2/m with 6 atoms in the primitive cell, and ended within 0.03 Å of the higher symmetry of space group Immm.", "Another structure of this formula, one built by analogy with a form of BaSb₂, in space group P2_1/m, lies 14 meV per atom below the crystal."]}, "run_times": {"this_property": ["Our DFT code, r²SCAN+rVV10 single point with density of states (6 atoms, 8×8×8 k-mesh, 14×14×14 k-mesh for the density of states): 20 s on 16 vCPUs (AMD EPYC)."]}}